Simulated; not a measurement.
{"formula": "Ba(NO2)2·H2O", "space_group": "P6_5", "property": "orbital make-up of the electronic states", "method": {"name": "r²SCAN, with Löwdin's projections of the states", "program": "our DFT code", "known_error": "In our tests on 61 crystals, our DFT code and VASP agreed within 0.05 eV on a centre and 1 point on a share nine times in ten, but another choice of orbitals often changes a share by 10 to 60% of itself, and typically moves a centre by 0.1 eV, or by 0.3 for an early metal's d and 0.7 for a metal's p."}, "notes": ["Our DFT code projects the states on free atoms' orbitals, made orthogonal by Löwdin's method, and our own script averages over energy, so counts and shares are approximate.", "A shell's centre is the mean energy of the middle 80% of its filled states, over all its element's atoms, and its marks are the means around their 10% and 90% points. Its count includes its share of the bonds, so a formally empty shell has one too.", "What a shell has below the lowest energy that is counted, as in the 2s bands of N, O and F, is left out, so its count can be short.", "Energies are from the valence-band top, and states are counted down to −12 eV, or −17 for Ba 5p. A shell may have gaps between its marks, so its centre is a mean and needn't be a level. Weight in a distant band can pull a mark far out, and the centre too.", "The shares of the highest filled and the lowest empty state are means over any states that are degenerate with them. Those within 0.3 eV can differ, since a flatter band nearby can outweigh that state.", "The rest of the states lies in shells that aren't named, such as most elements' outer s, or in no orbital, as between the atoms. Most metals' empty p shells aren't projected on, so their neighbours' counts and shares take in part of that weight.", "The empty d shell of Ba is projected on for the shares, and not for the counts.", "The d shell of Ba is wide enough to take in part of the neighbours' states, so its weight in the filled states can be too high.", "These states are calculated without spin–orbit coupling, which would split Ba 5p.", "The remaining notes are on the crystal's structure and ground state.", "The gap in r²SCAN is typically 20 to 30% too narrow, by our tests."], "values": {"filled_shells": {"Ba 5p": {"electrons_per_atom": 6.0, "centre_eV": -10.84, "lower_mark_eV": -11.6, "upper_mark_eV": -9.1}, "N 2p": {"electrons_per_atom": 2.5, "centre_eV": -5.94, "lower_mark_eV": -7.5, "upper_mark_eV": -0.7}, "H 1s": {"electrons_per_atom": 0.4, "centre_eV": -7.41, "lower_mark_eV": -8.4, "upper_mark_eV": -3.8}, "O 2p": {"electrons_per_atom": 4.6, "centre_eV": -3.9, "lower_mark_eV": -8.4, "upper_mark_eV": -0.7}}, "shares_within_0.3_eV_of_the_valence_band_top_percent": {"O 2p": 61, "N 2p": 20, "Ba 5d": 4, "H 1s": 1, "the rest": 14}, "shares_within_0.3_eV_of_the_conduction_band_bottom_percent": {"N 2p": 49, "O 2p": 43, "Ba 5d": 5, "the rest": 3}, "shares_of_the_highest_filled_state_percent": {"O 2p": 61, "N 2p": 21, "Ba 5d": 3, "the rest": 15}, "shares_of_the_lowest_empty_state_percent": {"N 2p": 50, "O 2p": 39, "Ba 5d": 8, "the rest": 3}}, "structure": {"cell": {"a": 7.069, "c": 17.697}, "sites": [["Ba", "6a", 0.147, 0.5682, 0], ["N", "6a", 0.0319, 0.2431, 0.3538], ["N", "6a", 0.1141, 0.5644, 0.1744], ["H", "6a", 0.0275, 0.1705, 0.1194], ["H", "6a", 0.0438, 0.1418, 0.8955], ["O", "6a", 0.0087, 0.6122, 0.2196], ["O", "6a", 0.075, 0.8467, 0.4182], ["O", "6a", 0.1028, 0.4357, 0.3749], ["O", "6a", 0.103, 0.2396, 0.5542], ["O", "6a", 0.2935, 0.5929, 0.1993]], "relaxed_in": "r²SCAN", "starting_structure": "a measured one from the Crystallography Open Database"}, "ground_state": {"method": "r²SCAN", "program": "our DFT code", "energy_above_hull_meV_per_atom": 103, "magnetic_order": "none"}, "notes_on_the_results": {"notes": ["The highest energy at which Ba 5p holds most of the states is −10.80 eV, and the next band begins 0.30 eV above that."]}, "run_times": {"this_property": ["Our DFT code, r²SCAN single point with density of states, 2 runs (60 atoms, 48 k-points, 324-point k-mesh for the density of states): 2.6 to 2.9 min each on 16 vCPUs (AMD EPYC).", "Of these, the runs added for the analysis of the shells (methods run: r²SCAN) used 46 vCPU-minutes.", "Of these, the runs added for the analysis of the band edges (methods run: r²SCAN) used 41 vCPU-minutes.", "A calculation may also rest on runs that weren't added for it."]}}